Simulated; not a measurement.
{"reaction": "[ScF₄(H₂O)₂]⁻ + F⁻ ⇌ [ScF₅(H₂O)]²⁻ + H₂O", "what": "Binding of F⁻, to give Sc(III) with 5 × fluoride, at a net charge of −2", "ligand": {"name": "fluoride", "as_a_neutral_molecule": "HF", "SMILES_without_its_movable_protons,_and_with_its_donors_numbered": "[F-:1]"}, "about": "An equilibrium in water at 25 °C and infinite dilution, of the sort that decides what wet etches, cleans and polishes dissolve and keep in solution. A complex here has one central atom, and is given in its lowest form found, with whatever number of bound waters that has. Ions and ligands are crossed to fill series, so many of these species would really precipitate, polymerise or react further, or form too slowly to be seen, and none of that is considered.", "series": ["Binding of F⁻, to give M(III) with 5 × fluoride, at a net charge of −2", "Binding of L, with a charge of −1, to give Sc(III) with 5 × L, at a net charge of −2", "Binding of F⁻, to give Sc(III) with n × fluoride, at a net charge of +3 − n"], "method": {"solvent": "There are two models of the water, both inside a continuum. The fuller one gives each solute 12 explicit outer waters, beyond any that are bound to its centre. The other has no outer waters. The continuum has no hydrogen bonds, and hydrates small or highly charged ions too weakly, so without outer waters a reaction that neutralises charge is often too favourable by many powers of ten.", "structures": "The learned potential OrbMol-v2, with a cheap continuum and corrections from DFT, searched the number of bound waters, the donors, the protons' places, the shape and the conformation. The lowest forms were then relaxed in B3LYP-D4 by PySCF, in C-PCM water with SMD's radii, with def2-SVP on H to F, def2-TZVP on heavier atoms (less the main groups' f functions), and diffuse functions on N, chalcogens and halogens. They were ranked by their free energy in ωB97M-V, the main method, less 8 kJ/mol for each bound water, which is our estimate of its gain from outer waters. The lowest was given outer waters, as were any close second and any likely form with one or two more bound waters, which may last only among outer ones. The lowest of those was then taken, by that method and the potential's vibrations, or by DFT's own where those were in doubt. It's used in every method. The model with no outer waters uses the form from which that cluster was begun, which needn't be its own lowest. Except under its clusters, a species is described below as it is with no outer waters.", "outer_waters": "The learned potential searched about 250 arrangements of the outer waters on that form, and B3LYP-D4 relaxed the whole of the likeliest cluster in which the solute keeps its protons and ligands. Its vibrations are from one-sided differences of DFT's forces, less the potential's estimate of their anharmonic error. A solute X has the chemical potential of X(H₂O)₁₂, less that of (H₂O)₁₂ at a twelfth of the liquid's concentration. One minimum so stands for the liquid's many arrangements. Bound waters may come off as it relaxes, which leaves more than 12 outer ones, and those further ones are subtracted at water's own chemical potential. The solute's conformation isn't searched again among the waters, so it may keep an inner hydrogen bond that they would really open. A free ligand, or an ion with only water's ligands, usually has the mean of two or three independent searches. Any CCSD(T) value with outer waters is ωB97M-V's, plus what CCSD(T) changes in the reaction without them, in which each proton is for this counted as H₃O⁺ less H₂O. There is none if a species has another form among the waters.", "free_energies": "All methods share the terms for nuclear motion: a rigid rotor with B3LYP-D4's unscaled harmonic vibrations, from differences of its forces, with Grimme's free-rotor entropy for modes under about 100 cm⁻¹. Small imaginary wavenumbers, which waters' nearly free turns often give, count as real. The terms include the spin's multiplicity and the symmetry number, which for a complex and its clusters is that of its donors on the nearest ideal polyhedron, halved if it's chiral and its ligand isn't. A linear complex has the whole molecule's, if that is larger. Other forms, conformers and orbital degeneracy aren't counted. Solutes are at 1 mol/L, and water is the pure liquid.", "stand_ins": "So it searched again, with a closed-shell element standing in for the centre, for the forms and outer waters of [ScF₅(H₂O)]²⁻. DFT relaxed both results with the real element, and the second was taken if it was clearly lower or a new form.", "energies": "Final energies are single points by PySCF, in the def2-TZVPD basis with density fitting, in SMD's continuum of water at 25 °C, with SMD18's radii for Br and I and at least 2 Å for each metal. Elements past Kr have def2's scalar-relativistic core potentials, and there is no other relativity, no spin–orbit coupling and no counterpoise correction. The second continuum is C-PCM, with 1.2 times the van der Waals radii (1.32 Å for H, and at least 2.4 Å for metals) and no surface tensions. The values in a vacuum are on the same structures. There most ions with two or more negative charges don't bind their last electrons, which only the basis holds in. CCSD(T) is a composite estimate of its basis limit in a vacuum, with ωB97M-V's solvation energy added: Hartree–Fock in quadruple zeta, MP2's correlation extrapolated from triple and quadruple zeta (both by PySCF), and Psi4's DLPNO-CCSD(T) less its local MP2 in triple zeta, with its normal cut-offs, but for a tight one on pairs and looser ones on triples. The bases are jun-cc-pV(n+d)Z for H, B to F and Al to Cl, cc-pwCVnZ for the d block, and aug-cc-pwCVnZ less its highest diffuse shell for the heavier p block, with core potentials from Cu on. The d block's outer cores and the heavier p block's d shells are correlated, and other cores are frozen. On 14 small reactions of ours, the local approximation was 0.014 eV (0.6% of their mean size) from canonical CCSD(T) on average, and at most 0.04 eV (3%), and bound every complex a little too weakly.", "water": "With outer waters, a water molecule's chemical potential is the step from (H₂O)₁₂ to (H₂O)₁₃, by the means of about 16 searches of each. Without them, it's that of one molecule in the continuum, at 55.34 mol/L.", "properties": "Charges, spins and Wiberg's bond orders are of ωB97M-V's orbitals in SMD, in intrinsic atomic orbitals that are built on the free atoms' Hartree–Fock orbitals. The frontier levels are that calculation's too, where the lowest empty one is often a diffuse state, and the dipole is about the centre of mass.", "tests": "Of 464 species that were searched again with twice the starts, 13 came out over 14 kJ/mol lower with outer waters, which is 2.5 powers of ten in a constant, and 13 as much higher. The largest fall was 25 kJ/mol. Of 925 searches of outer waters on ions that had several, 1 ended over 25 kJ/mol above their middle one, or the lower of two. Such a stray is left out, but wouldn't be noticed in a complex with a ligand, which nearly always has only one. In 189 reactions with no outer waters, ωB97M-V/def2-QZVPPD was 2.9 kJ/mol from the main method on average (4.2% of their free energies' mean size). In 189 reactions with no outer waters, ωB97M-V by Psi4 was 0.9 kJ/mol from the main method on average (1.3% of their free energies' mean size).", "runs": "The runs below include those on rival forms, whose warnings needn't apply to the forms that are used."}, "results": [{"model": "with 12 outer waters", "equation": "[ScF₄(H₂O)₂]⁻ + F⁻ ⇌ [ScF₅(H₂O)]²⁻ + H₂O", "known_error": "Against 553 binding constants that were measured, or follow from measured constants, ωB97M-V's values with 12 outer waters were 2.5 powers of ten off on average (50% of their mean size), with a mean error of +1.8. The other methods' average misses were: PBE0-D3(BJ) 3.3, r²SCAN-D4 2.9, CCSD(T) 2.5 (on 131). Between like-charged cases that differ only in the ion or the ligand, the 2741 changes were off by 67% of their measured mean size, and 92% of the 1754 of a power of ten or more had the right sign. Within one oxidation state, the 2708 changes were off by 67% of their measured mean size, and 92% of the 1736 of a power of ten or more had the right sign. The check of ωB97M-V, whose marks were 2 powers of ten, 50% and 85%, was missed. For the 270 with a ligand that we class, like this one, as binding by one donor, the mean error was +0.3, with a standard deviation of 1.9. For the 12 with this case's charges, the mean error was −0.8, with a standard deviation of 2.0. For the 7 with this ion, the mean error was +0.7, with a standard deviation of 2.4. For the 44 with this ligand, the mean error was +0.1, with a standard deviation of 1.5.", "scatter": "Independent searches of one solute's outer waters scatter by about 6 kJ/mol, which here is a standard deviation of about 1.5 in the value.", "log₁₀ K of binding": {"ωB97M-V": 2.6, "PBE0-D3(BJ)": 1.7, "r²SCAN-D4": 2.1, "CCSD(T)": 3.5}, "agreement": "The 4 methods agree in sign, and span 1.8, or 69% of ωB97M-V's value. They share the structures and the model of the water, whose errors aren't in that spread."}, {"model": "with no outer waters", "equation": "[ScF₄(H₂O)₂]⁻ + F⁻ ⇌ [ScF₅(H₂O)]²⁻ + H₂O", "known_error": "Against 553 binding constants that were measured, or follow from measured constants, ωB97M-V's values with no outer waters were 9.3 powers of ten off on average (185% of their mean size), with a mean error of +9.3. The other methods' average misses were: PBE0-D3(BJ) 10.0, r²SCAN-D4 10.1, LC-ωPBE-D3(BJ) 10.4, CCSD(T) 9.1 (on 188). Between like-charged cases that differ only in the ion or the ligand, the 2741 changes were off by 121% of their measured mean size, and 93% of the 1754 of a power of ten or more had the right sign. Within one oxidation state, the 2708 changes were off by 120% of their measured mean size, and 93% of the 1736 of a power of ten or more had the right sign. The check of ωB97M-V, whose marks were 2 powers of ten, 50% and 85%, was missed. For the 270 with a ligand that we class, like this one, as binding by one donor, the mean error was +6.9, with a standard deviation of 5.1. For the 12 with this case's charges, the mean error was +3.5, with a standard deviation of 5.4. For the 7 with this ion, the mean error was +13.3, with a standard deviation of 3.9. For the 44 with this ligand, the mean error was +14.4, with a standard deviation of 3.7.", "log₁₀ K of binding": {"ωB97M-V": 10.6, "PBE0-D3(BJ)": 10.2, "r²SCAN-D4": 11.1, "LC-ωPBE-D3(BJ)": 9.9, "CCSD(T)": 11.5}, "agreement": "The 5 methods agree in sign, and span 1.6, or 15% of ωB97M-V's value. They share the structures and the model of the water, whose errors aren't in that spread.", "in_another_continuum": {"ωB97M-V in C-PCM": 10.1}}], "free_energy's_parts_kJ_per_mol": {"ωB97M-V energy in a vacuum": 166.8, "ωB97M-V SMD solvation": -228.8, "B3LYP-D4 nuclear motion, with spin and symmetry": 1.5, "total with no outer waters": -60.5, "ωB97M-V change to the model with outer waters": 45.8, "total with 12 outer waters": -14.7}, "species": [{"species": "[ScF₄(H₂O)₂]⁻", "spin": "singlet", "coordination_number": 6, "shape": "octahedral", "opposite_each_other": ["F and F", "F and H₂O", "F and H₂O"], "bonds_to_the_centre": [{"donor": "F", "B3LYP-D4_lengths_Å": [1.96, 1.961, 1.985, 1.986], "ωB97M-V_bond_orders": [0.59, 0.59, 0.53, 0.53]}, {"donor": "H₂O", "B3LYP-D4_lengths_Å": [2.315, 2.316], "ωB97M-V_bond_orders": [0.24, 0.24]}], "ωB97M-V_charges_e": {"Sc": 1.43, "F, on average": -0.67, "H₂O, on average": 0.13}, "most_positive_proton": {"on": "O", "ωB97M-V_charge_e": 0.429, "B3LYP-D4_bond_length_Å": 0.97}, "ωB97M-V_levels_eV": {"highest filled": -11.792, "lowest empty": 0.689}, "ωB97M-V_dipole_D": 14.09, "ωB97M-V_SMD_solvation_energy_kJ_per_mol": -372.6, "CCSD_T1_diagnostic": 0.0155, "B3LYP-D4_zero_point_energy_kJ_per_mol": 143.2, "symmetry_number": 2, "searched": {"relaxations by the learned potential": 352, "constitutions ranked by DFT": 15, "forms that DFT began to relax": 10}, "other_forms": [{"form": "[ScF₄(H₂O)]⁻", "spin": "singlet", "shape": "trigonal bipyramidal", "donors": {"F": 4, "H₂O": 1}, "free_energy_above_it_with_no_outer_waters_kJ_per_mol": {"ωB97M-V": 8.7, "PBE0-D3(BJ)": 1.3, "r²SCAN-D4": 7.9, "LC-ωPBE-D3(BJ)": 2.5}}], "its_clusters_with_outer_waters": [{"hydrogen_bonds_given_to_the_outer_waters": 4, "hydrogen_bonds_taken_from_them": 6, "ωB97M-V_charge_on_them_e": -0.03, "B3LYP-D4_bonds_to_the_centre_Å": {"F": [1.971, 1.993, 2.02, 2.03], "H₂O": [2.199, 2.229]}, "ωB97M-V_chemical_potential_less_that_with_no_outer_waters_kJ_per_mol": -39.5}]}, {"species": "F⁻", "spin": "singlet", "ωB97M-V_most_negative_donor's_charge_e": -1.0, "ωB97M-V_levels_eV": {"highest filled": -10.196, "lowest empty": 3.901}, "ωB97M-V_dipole_D": 0.0, "ωB97M-V_SMD_solvation_energy_kJ_per_mol": -358.7, "CCSD_T1_diagnostic": 0.0207, "B3LYP-D4_zero_point_energy_kJ_per_mol": 0.0, "symmetry_number": 1, "its_clusters_with_outer_waters": [{"hydrogen_bonds_given_to_the_outer_waters": 0, "hydrogen_bonds_taken_from_them": 5, "ωB97M-V_charge_on_them_e": -0.36, "ωB97M-V_chemical_potential_less_that_with_no_outer_waters_kJ_per_mol": -73.5}, {"hydrogen_bonds_given_to_the_outer_waters": 0, "hydrogen_bonds_taken_from_them": 4, "ωB97M-V_charge_on_them_e": -0.35, "ωB97M-V_chemical_potential_less_that_with_no_outer_waters_kJ_per_mol": -68.4}, {"hydrogen_bonds_given_to_the_outer_waters": 0, "hydrogen_bonds_taken_from_them": 4, "ωB97M-V_charge_on_them_e": -0.33, "ωB97M-V_chemical_potential_less_that_with_no_outer_waters_kJ_per_mol": -70.5}]}, {"species": "[ScF₅(H₂O)]²⁻", "spin": "singlet", "coordination_number": 6, "shape": "octahedral", "opposite_each_other": ["F and F", "F and F", "F and H₂O"], "bonds_to_the_centre": [{"donor": "F", "B3LYP-D4_lengths_Å": [1.982, 2.016, 2.017, 2.02, 2.021], "ωB97M-V_bond_orders": [0.56, 0.5, 0.49, 0.49, 0.49]}, {"donor": "H₂O", "B3LYP-D4_lengths_Å": [2.354], "ωB97M-V_bond_orders": [0.23]}], "ωB97M-V_charges_e": {"Sc": 1.4, "F, on average": -0.7, "H₂O": 0.12}, "most_positive_proton": {"on": "O", "ωB97M-V_charge_e": 0.426, "B3LYP-D4_bond_length_Å": 0.97}, "ωB97M-V_levels_eV": {"highest filled": -11.091, "lowest empty": 0.857}, "ωB97M-V_dipole_D": 8.48, "ωB97M-V_SMD_solvation_energy_kJ_per_mol": -929.3, "CCSD_T1_diagnostic": 0.0157, "B3LYP-D4_zero_point_energy_kJ_per_mol": 83.4, "symmetry_number": 4, "searched": {"relaxations by the learned potential": 704, "constitutions ranked by DFT": 21, "forms that DFT began to relax": 16}, "other_forms": [{"form": "[ScF₅]²⁻", "spin": "singlet", "shape": "trigonal bipyramidal", "donors": {"F": 5}, "free_energy_above_it_with_no_outer_waters_kJ_per_mol": {"ωB97M-V": 3.6, "PBE0-D3(BJ)": -4.3, "r²SCAN-D4": 2.4, "LC-ωPBE-D3(BJ)": -3.0}}], "B3LYP-D4_harmonic_wavenumbers_cm⁻¹": "64 96 109 122 159 182 194 208 213 225 237 337 362 435 438 440 469 481 1572 3762 3838", "B3LYP-D4_atoms_Å": "Sc 0.000 0.000 0.000; F 1.633 0.083 1.186; F 1.196 -0.008 -1.622; F -0.317 1.955 0.077; F -1.111 -0.512 1.604; F -1.598 -0.338 -1.191; O 0.380 -2.321 -0.085; H 0.434 -2.712 -0.971; H -0.280 -2.854 0.387", "its_clusters_with_outer_waters": [{"hydrogen_bonds_given_to_the_outer_waters": 2, "hydrogen_bonds_taken_from_them": 9, "ωB97M-V_charge_on_them_e": -0.37, "B3LYP-D4_bonds_to_the_centre_Å": {"F": [2.004, 2.014, 2.035, 2.039, 2.04], "H₂O": [2.189]}, "ωB97M-V_chemical_potential_less_that_with_no_outer_waters_kJ_per_mol": -73.6}], "the_first_cluster's_B3LYP-D4_atoms_Å": "Sc 0.000 0.000 0.000; F 1.977 0.043 0.499; F 0.478 -0.128 -1.942; F -0.111 2.010 -0.075; F -0.484 0.028 1.981; F -1.972 -0.209 -0.457; O 0.131 -2.181 0.142; H 0.830 -2.731 -0.297; H -0.531 -2.790 0.570; O -2.216 3.067 1.260; H -2.636 3.657 0.618; H -1.448 2.689 0.778; O -3.649 -1.754 0.965; H -3.444 -1.410 1.865; H -3.092 -1.190 0.381; O 4.224 0.141 -0.929; H 3.420 0.153 -0.357; H 4.883 -0.355 -0.421; O 0.935 -1.444 3.731; H 1.708 -1.735 3.195; H 0.442 -0.851 3.118; O -1.721 -3.727 1.313; H -1.522 -3.635 2.273; H -2.483 -3.116 1.163; O 2.685 -1.398 -2.696; H 3.355 -0.906 -2.171; H 1.845 -0.916 -2.493; O 3.021 -1.959 1.944; H 2.659 -1.243 1.370; H 2.841 -2.775 1.453; O -3.231 1.156 -2.354; H -4.066 1.470 -1.975; H -2.806 0.631 -1.632; O 2.052 -3.560 -1.179; H 2.819 -3.816 -0.645; H 2.370 -2.811 -1.752; O -2.630 -0.818 3.384; H -2.260 -1.656 3.732; H -1.874 -0.429 2.888; O -1.124 -3.166 3.966; H -1.056 -3.758 4.730; H -0.286 -2.630 3.948; O -1.216 3.125 -2.313; H -0.744 2.775 -1.529; H -1.969 2.503 -2.411"}], "run_times": ["a search by a learned potential (OrbMol-v2, with a cheap continuum), with single points by B3LYP-D4 in C-PCM water in PySCF, 3 runs (3 to 14 atoms): 18 to 134 s each on 8 vCPUs (AMD EPYC).", "relaxation of the likeliest forms by B3LYP-D4 in C-PCM water, in PySCF, 4 runs (11 to 14 atoms): 92 to 246 s each on 8 vCPUs (AMD EPYC, Intel Xeon).", "a search by a learned potential (OrbMol-v2, with a cheap continuum), with single points and forces by B3LYP-D4 in C-PCM water in PySCF, 2 runs (15 to 17 atoms): 121 to 142 s each on 8 vCPUs (Intel Xeon).", "relaxation of the likeliest forms by B3LYP-D4 in C-PCM water, in PySCF, 3 runs (3 to 9 atoms): 17 to 114 s each on 4 vCPUs (AMD EPYC, Intel Xeon).", "vibrations by B3LYP-D4 in C-PCM water, in PySCF, 5 runs (3 to 11 atoms): 5 to 229 s each on 4 vCPUs (AMD EPYC).", "def2-TZVPD single points in PySCF, in four functionals in SMD water, and in ωB97M-V also in C-PCM and a vacuum, 9 runs (1 to 11 atoms): 8 to 223 s each on 4 vCPUs (AMD EPYC).", "a search for forms with more bound waters by a learned potential (OrbMol-v2, with a cheap continuum), with single points by B3LYP-D4 in C-PCM water in PySCF, 2 runs (15 to 17 atoms): 38 to 53 s each on 8 vCPUs (Intel Xeon).", "a search of outer waters by a learned potential (OrbMol-v2, with a cheap continuum), 7 runs (37 to 50 atoms): 409 to 889 s each on 32 vCPUs (AMD EPYC, Intel Xeon).", "relaxation with outer waters by B3LYP-D4 in C-PCM water, in PySCF, 9 runs (37 to 50 atoms): 219 to 2,490 s each on 16 vCPUs (AMD EPYC, Intel Xeon).", "def2-TZVPD single points in PySCF, in three functionals in SMD water, 4 runs (45 to 50 atoms): 796 to 984 s each on 16 vCPUs (AMD EPYC).", "vibrations with outer waters by B3LYP-D4 in C-PCM water, in PySCF, 7 runs (37 to 47 atoms): 590 to 1,474 s each on 32 vCPUs (AMD EPYC, Intel Xeon).", "single point by B3LYP-D4 in C-PCM water, in PySCF (1 atoms): 10 s on 4 vCPUs (AMD EPYC).", "def2-TZVPD single points in PySCF, in three functionals in SMD water, 3 runs (37 atoms): 510 to 528 s each on 8 vCPUs (AMD EPYC).", "a search by a learned potential (OrbMol-v2, with a cheap continuum and a closed-shell stand-in for the centre), with single points by B3LYP-D4 in C-PCM water in PySCF (9 atoms): 75 s on 8 vCPUs (AMD EPYC).", "a search by a learned potential (OrbMol-v2, with a cheap continuum and a closed-shell stand-in for the centre), with single points and forces by B3LYP-D4 in C-PCM water in PySCF (15 atoms): 128 s on 8 vCPUs (Intel Xeon).", "a search of outer waters by a learned potential (OrbMol-v2, with a cheap continuum), with a closed-shell stand-in for the centre, 2 runs (45 to 48 atoms): 1,092 to 1,338 s each on 32 vCPUs (AMD EPYC, Intel Xeon)."]}